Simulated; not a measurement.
{"formula": "In2Se2S", "space_group": "C2/m", "property": "refractive index and optical absorption", "method": {"name": "r²SCAN+rVV10 by independent particles, moved to HSE06's gap, without excitons, local fields, phonons or spin–orbit coupling", "program": "dft", "known_error": "In our tests on 54 crystals with direct gaps over 1.2 eV, it missed the refractive index measured below the gap by 3% on average, while Abbe numbers were about a quarter too high, and absorption near the edge was often only half the measured."}, "notes": ["Local fields would lower the index and the absorption most for light polarised perpendicular to its layers. In our tests on four layered semiconductors, that index less the one within the layers was 0.2 to 0.6 too high, so a large birefringence may be half the real one, and a small one many times too small or of the wrong sign.", "The onsets share the error of HSE06's gap. In our tests on 150 semiconductors to which it gave 1 to 4 eV, HSE06 missed the measured gap by 0.3 eV on average, and was up to about 1 eV too narrow in ionic ones.", "The remaining notes are on the crystal's structure and ground state.", "The gap in r²SCAN+rVV10 is typically 20 to 30% too narrow, by our tests."], "caution": "The crystal's structure or ground state is in some doubt; see the notes after the results.", "structure": {"cell": {"a": 20.118, "b": 3.967, "c": 6.797, "beta": 88.14}, "sites": [["In", "4i", 0.1189, 0, 0.4444], ["In", "4i", 0.3357, 0, -0.0011], ["Se", "4i", 0.1009, 0, 0.8141], ["Se", "4i", 0.4396, 0, 0.7226], ["S", "4i", 0.2209, 0, 0.2099]], "relaxed_in": "r²SCAN+rVV10", "starting_structure": "a calculated one from the Alexandria database"}, "values": {"refractive_index_at_long_wavelengths": 2.64, "electronic_permittivity": 6.98, "refractive_index_at_589_nm": 2.97, "refractive_index_at_589_nm_by_polarisation": {"at 22° from a": 2.9, "along b": 2.97, "at 24° from c": 3.05}, "birefringence_at_long_wavelengths": 0.182, "birefringence_at_589_nm": 0.149, "abbe_number": null, "onset_of_direct_absorption_at_1_per_μm_eV": 2.2, "onset_above_band_gap_eV": 0.21, "onset_of_direct_absorption_at_10_per_μm_eV": 2.83, "direct_absorption_at_589_nm_per_μm": 0, "efficiency_of_an_ideal_solar_cell_0.5_μm_thick_by_direct_absorption_percent": 16.3}, "ground_state": {"method": "r²SCAN+rVV10", "program": "dft", "energy_above_hull_meV_per_atom": 45, "magnetic_order": "none"}, "notes_on_the_results": {"notes": ["Every transition is moved up by 0.42 eV, which makes the least direct gap 2.14 eV, as in HSE06. The band gap in HSE06 is 1.99 eV, and without phonons nothing is absorbed between the two.", "The transition across r²SCAN+rVV10's least direct gap, at Γ, is allowed: its Kane energy 2|p|²/m is 2.94 eV, as a mean over polarisations. That is summed over the 2 transitions within about 0.03 eV of the lowest. Another strong transition lies only 0.05 eV higher, and isn't counted.", "Some polarisation reaches 1 per μm at 2.16 eV, and at 2.38 eV all of them do, a spread of 0.22 eV. The first polarisation lies along b and the last at 12° from c, 90° apart.", "Up to 9 eV, the mean ε₂, smoothed, has peaks of 8.7 at 4.2 eV, 9.2 at 5.8 eV and 9.2 at 6.4 eV.", "The mean index rises by 0.3180 from 656 to 486 nm, for an Abbe number of 6.2, which doesn't count, since the crystal absorbs at or near those wavelengths.", "Sunlight (AM1.5G) offers 14.8 mA/cm² above the band gap of 1.99 eV, of which a film 500 nm thick on a mirror, with no reflection at its front, absorbs 10.5 by direct transitions. With only the radiative loss of a perfect absorber with that gap, a film's efficiency would be 16.3%.", "The remaining notes are on the crystal's structure and ground state.", "The crystal's relaxation moved far from the starting structure."]}, "run_times": {"this_property": ["HSE06 single point with band energies (10 atoms, 36 k-points, bands at 8 k-points): 30 s on 16 vCPUs (AMD EPYC).", "r²SCAN+rVV10 single point with independent-particle optics, 2 runs (10 atoms, 60 k-points): 24 s (1 k-point for the optics, 19 empty bands) and 6.8 min (49 empty bands) on 4 vCPUs (AMD EPYC).", "Together these used 37 vCPU-minutes."]}}